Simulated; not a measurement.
{"material": "amorphous Al₈₀Sc₂₀ oxynitride with 35% N", "family": "amorphous high-κ oxides", "design": {"base": "Al", "second": "Sc", "second_percent": 20, "third": null, "third_percent": 0, "fourth": null, "fourth_percent": 0, "nitrogen": 35}, "nominal_atomic_percent": {"Al": 35.14, "N": 19.63, "O": 36.45, "Sc": 8.79}, "method": "One cell of this glass, which learned potentials quenched from the melt and DFT then relaxed. One cell's values scatter about the glass's. Springs kept the hot anions from pairing. So fast a quench leaves more disorder than a real glass has, and the composition may really crystallise or unmix. VASP then calculated the cells in r²SCAN+rVV10 at one k-point, without spin. A cell counts as relaxed if no force is over 0.15 eV/Å. A learned potential proposes how the ions follow a strain or a field, and directions in which it slides are pinned. That can leave one cell's modulus a fifth too high. The moduli are Voigt's averages, an upper bound. Neighbours are counted within 1.32 times the cation's usual distance to its three nearest anions, and their means are over the cations. The mean bond length averages each kind of bond's median. The formation energy is from the elements' crystals and molecules, whose runs had their own cutoff and k-meshes, with no correction. The electrons' responses are plain r²SCAN's. The spectrum is of independent electrons on a finer mesh, with the empty bands raised by HSE06's shift. Tauc's line is fitted where α is 30,000 to 200,000 per cm, and no gap is given where it ends well below the cells' lowest transitions. The index is at 633 nm, from ε∞ in a finite field, with that spectrum's dispersion.", "check_against_measurements": {"summary": "Against measurements on dense films and bulk glasses of oxides and oxynitrides, this method's mean error, and its root-mean-square error in a change, were: density 1% low and 5% (45 cases); Young's modulus 18% low and 21% (29 cases); index 1% high and 3% (34 cases); dielectric constant κ 3% low and 37% (76 cases); Tauc gap 13% low and 23% (31 cases, and 1 with no value). Over amorphous materials of all sorts, they were 1% high and 2% for 50 bond lengths, and 1% high and 13% for 53 coordination numbers. No formation energy or thermal conductivity was compared.", "properties": {"density": {"bar": "met", "least_change_taken_as_resolved": "12%"}, "Young's modulus": {"bar": "missed, with an error in a change of 21% (23% among films), against a bar of 11% and 64% for predicting no change", "least_change_taken_as_resolved": "26%"}, "refractive index": {"bar": "missed, with an error in a change of 4.1% among films, against a bar of 3.5% and 19% for predicting no change", "least_change_taken_as_resolved": "7%"}, "dielectric constant κ": {"bar": "missed, with an error in a change of 37% (45% among films), against a bar of 15% and 90% for predicting no change", "least_change_taken_as_resolved": "57%"}, "Tauc gap": {"bar": "missed, with an error in a change of 23%, against a bar of 9% and 39% for predicting no change", "least_change_taken_as_resolved": "26%"}, "mean bond length": {"bar": "missed, with an error in a change of 2.7% among films, against a bar of 2% and 22% for predicting no change", "least_change_taken_as_resolved": "4%"}, "mean coordination number": {"bar": "missed, with an error in a change of 13% (15% among films), against a bar of 10% and 69% for predicting no change", "least_change_taken_as_resolved": "17%"}}}, "atoms_in_the_cell": {"Al": 35, "N": 19, "O": 36, "Sc": 8}, "density_g_per_cm3": 3.266, "youngs_modulus_gpa": 169.789, "mean_coordination": 4.535, "mean_bond_length_angstrom": 1.907, "formation_energy_ev_per_atom": -2.634, "static_dielectric_constant": 10.909, "refractive_index": 1.927, "tauc_gap_ev": 4.84, "bulk_modulus_gpa": 134.085, "shear_modulus_gpa": 65.863, "electronic_dielectric_constant": 3.614, "hse06_gap_between_levels_at_gamma_ev": 4.641, "failures": [], "structure_from_the_learned_potential": {"cubic_cell_side_angstrom": 10.294, "positions_angstrom": {"Al": [[4.776, 2.112, 3.938], [5.165, 7.247, 2.677], [8.97, 1.485, 7.157], [6.675, 10.023, 9.041], [0.209, 8.326, 2.497], [8.152, 7.767, 7.305], [7.191, 4.476, 6.5], [9.541, 3.482, 5.099], [1.354, 3.026, 8.521], [4.065, 9.25, 8.047], [9.417, 8.296, 9.936], [5.489, 7.404, 10.088], [7.442, 1.954, 4.36], [3.224, 6.011, 8.594], [6.153, 1.72, 6.973], [1.242, 8.37, 7.936], [3.68, 1.666, 9.04], [1.871, 0.38, 3.128], [7.974, 6.628, 4.602], [0.712, 5.384, 9.838], [7.997, 5.856, 9.435], [4.979, 9.898, 1.74], [5.732, 4.097, 8.97], [1.752, 5.396, 1.836], [2.046, 3.389, 4.017], [4.479, 10.076, 5.008], [0.47, 6.116, 4.452], [4.097, 4.803, 0.663], [3.902, 3.666, 6.533], [2.903, 2.423, 1.409], [5.796, 1.943, 0.936], [6.891, 4.472, 1.428], [8.039, 7.074, 1.812], [9.805, 5.66, 7.173], [6.995, 9.072, 4.165]], "N": [[5.39, 5.417, 1.857], [2.144, 2.304, 10.032], [2.514, 5.795, 0.011], [5.669, 3.549, 7.242], [6.959, 7.476, 3.196], [4.4, 1.414, 2.152], [9.058, 8.604, 1.402], [4.514, 8.171, 1.163], [6.392, 0.209, 0.55], [3.73, 3.452, 4.716], [9.449, 5.296, 5.395], [0.744, 8.9, 9.567], [8.109, 2.805, 6.114], [7.927, 5.885, 7.638], [5.726, 1.114, 5.265], [2.936, 7.714, 8.175], [7.936, 8.304, 5.602], [4.76, 3.05, 10.112], [0.664, 4.671, 8.194]], "O": [[5.204, 9.322, 3.536], [5.581, 8.592, 8.767], [5.059, 0.773, 8.099], [3.43, 5.307, 6.973], [8.979, 2.739, 3.61], [1.3, 4.924, 3.519], [1.492, 7.243, 5.264], [4.298, 8.932, 6.27], [6.696, 5.442, 5.116], [7.504, 0.97, 7.987], [7.318, 2.721, 1.426], [4.215, 6.681, 4.099], [3.07, 4.111, 1.974], [1.68, 2.12, 2.758], [9.594, 6.485, 9.853], [8.345, 5.279, 1.948], [9.638, 7.258, 3.689], [1.443, 7.192, 1.948], [8.153, 8.828, 8.755], [1.447, 9.518, 6.647], [0.55, 9.635, 3.645], [3.101, 10.234, 9.242], [0.238, 1.716, 8.036], [6.233, 3.118, 3.668], [0.441, 4.475, 1.02], [10.04, 7.502, 7.259], [2.855, 2.479, 7.486], [9.708, 1.347, 0.883], [4.93, 5.756, 9.334], [7.698, 0.309, 3.539], [2.92, 0.539, 4.58], [2.016, 9.942, 1.528], [0.912, 2.893, 5.308], [9.707, 0.519, 5.895], [7.217, 4.387, 9.881], [7.149, 7.01, 0.195]], "Sc": [[9.381, 3.179, 1.739], [8.24, 0.23, 1.609], [10.135, 8.896, 5.416], [3.329, 7.136, 5.879], [5.16, 4.856, 3.92], [1.034, 0.547, 10.187], [2.474, 8.205, 0.36], [1.403, 1.115, 6.264]]}}, "structure_relaxed_by_dft": {"cubic_cell_side_angstrom": 10.295, "positions_angstrom": {"Al": [[4.785, 2.116, 3.93], [5.168, 7.257, 2.687], [8.965, 1.488, 7.154], [6.671, 10.019, 9.036], [0.207, 8.329, 2.497], [8.152, 7.767, 7.307], [7.195, 4.472, 6.505], [9.546, 3.488, 5.092], [1.351, 3.021, 8.517], [4.064, 9.26, 8.053], [9.412, 8.302, 9.938], [5.499, 7.406, 10.09], [7.445, 1.954, 4.373], [3.233, 6.018, 8.601], [6.145, 1.712, 6.976], [1.241, 8.374, 7.93], [3.675, 1.666, 9.044], [1.868, 0.378, 3.13], [7.979, 6.627, 4.604], [0.708, 5.387, 9.832], [8.005, 5.855, 9.444], [4.973, 9.898, 1.746], [5.737, 4.1, 8.972], [1.748, 5.397, 1.827], [2.046, 3.393, 4.009], [4.473, 10.081, 5.011], [0.474, 6.119, 4.45], [4.1, 4.81, 0.668], [3.9, 3.665, 6.537], [2.908, 2.42, 1.41], [5.799, 1.936, 0.928], [6.895, 4.462, 1.441], [8.045, 7.071, 1.82], [9.806, 5.663, 7.168], [6.99, 9.071, 4.167]], "N": [[5.391, 5.417, 1.863], [2.148, 2.31, 10.032], [2.513, 5.794, 0.008], [5.671, 3.545, 7.241], [6.961, 7.477, 3.2], [4.41, 1.423, 2.151], [9.057, 8.614, 1.403], [4.52, 8.168, 1.165], [6.386, 0.199, 0.549], [3.732, 3.446, 4.718], [9.449, 5.304, 5.389], [0.741, 8.905, 9.566], [8.116, 2.813, 6.115], [7.93, 5.882, 7.638], [5.728, 1.116, 5.262], [2.936, 7.72, 8.183], [7.934, 8.307, 5.604], [4.76, 3.054, 10.114], [0.654, 4.665, 8.19]], "O": [[5.196, 9.321, 3.541], [5.578, 8.588, 8.768], [5.054, 0.771, 8.105], [3.437, 5.309, 6.984], [8.982, 2.733, 3.608], [1.294, 4.925, 3.509], [1.498, 7.235, 5.276], [4.295, 8.943, 6.279], [6.704, 5.44, 5.122], [7.5, 0.961, 7.978], [7.324, 2.707, 1.419], [4.218, 6.681, 4.108], [3.064, 4.112, 1.966], [1.689, 2.117, 2.761], [9.601, 6.492, 9.854], [8.349, 5.276, 1.955], [9.644, 7.263, 3.688], [1.441, 7.194, 1.943], [8.15, 8.825, 8.758], [1.448, 9.52, 6.646], [0.551, 9.634, 3.645], [3.098, 10.236, 9.252], [0.232, 1.714, 8.034], [6.243, 3.124, 3.668], [0.44, 4.471, 1.005], [10.041, 7.506, 7.259], [2.856, 2.476, 7.484], [9.719, 1.352, 0.892], [4.931, 5.757, 9.339], [7.691, 0.312, 3.541], [2.911, 0.531, 4.582], [2.027, 9.944, 1.532], [0.915, 2.899, 5.303], [9.709, 0.522, 5.895], [7.218, 4.388, 9.889], [7.155, 7.006, 0.202]], "Sc": [[9.39, 3.186, 1.737], [8.241, 0.246, 1.611], [10.123, 8.899, 5.418], [3.335, 7.141, 5.884], [5.167, 4.861, 3.922], [1.033, 0.549, 10.184], [2.477, 8.21, 0.362], [1.399, 1.115, 6.256]]}}, "run_times": ["melt and quench on the learned potential PET-MAD-S 1.6 (with VASP's single points, to correct its pressure), 6 runs (98 to 100 atoms): 4,603 to 7,067 s each on 4 vCPUs (AMD EPYC, Intel Xeon).", "r²SCAN+rVV10 relaxation in VASP, 6 runs (98 to 100 atoms): 244 to 1,277 s each on 16 vCPUs (AMD EPYC).", "r²SCAN response to a field in VASP, 4 runs (98 to 100 atoms): 483 to 1,285 s each on 16 vCPUs (AMD EPYC, Intel Xeon).", "r²SCAN+rVV10 force constants in VASP, 4 runs (98 to 100 atoms): 429 to 625 s each on 16 vCPUs (AMD EPYC, Intel Xeon).", "r²SCAN+rVV10 elastic constants in VASP, 6 runs (98 to 100 atoms): 585 to 769 s each on 16 vCPUs (AMD EPYC, Intel Xeon).", "HSE06 levels in VASP, 4 runs (98 to 100 atoms): 104 to 190 s each on 16 vCPUs (AMD EPYC, Intel Xeon).", "r²SCAN optical spectrum in VASP, 4 runs (98 to 100 atoms): 395 to 563 s each on 16 vCPUs (AMD EPYC, Intel Xeon)."]}